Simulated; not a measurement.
{"conductor": "CoSi2 (fluorite)", "boundary": "Σ11 (113)[1-10] symmetric tilt boundary", "disorientation_deg": 50.5, "guest": "Cl in place of Co", "series": ["The resistance that guests add to the Σ11 (113)[1-10] symmetric tilt boundary of CoSi2 (fluorite)", "The resistance that Cl adds to conductors' grain boundaries"], "method": "Landauer transmission at zero bias between two semi-infinite perfect crystals, from plane-wave PAW DFT in our DFT code, in r²SCAN, PBEsol and LAK (the meta-GGA of Lebeda, Aschebrock and Kümmel), all on one structure. The junction's potential comes from a slab of 181 atoms, with about 15 Å or more of each crystal, k-points that span 38 Å or more, a Gaussian smearing of 0.1 eV and no search for lower electronic states. The program then solved that slab again with Fermi–Dirac occupations at 300 K, on k-points that it chose for an error of 1% in the resistance (168 inequivalent ones in r²SCAN, where the table of runs counts the first run's). Each crystal's potential comes from a bulk run of its own. The plane waves fade out smoothly around 510 eV in r²SCAN, 390 eV in PBEsol and 570 eV in LAK. The conductance per area, G, is averaged over the electrons' energies at 300 K, with the atoms at rest, and is summed over 397 inequivalent k-points in r²SCAN, which the program refined. With G₁ and G₂ the perfect crystals' ballistic conductances, the specific resistance is 1/G − (1/G₁ + 1/G₂)/2, a formula that takes the arriving electrons' directions to be randomised. 1 fΩ m² is 10⁻¹⁵ Ω m². Those sizes and methods are of the cell with 2.13 guests per nm². The clean boundary has the same cutoffs, in its own repeat.", "structure_found_by": "The clean boundary is flat, ordered and at 0 K. 2,272 trials on interatomic potentials, ranked by the learned potential PET-MAD, proposed its forms, at the crystal's own composition. r²SCAN relaxed the best in a periodic bicrystal, whose boundaries are about 12 Å apart, and this is the lowest that ended soundly, or the simplest that ties with it. It was then set between two perfect crystals at r²SCAN's lattice, which were held at the offset of that bicrystal's grains, and r²SCAN relaxed the 18 Å between them again, in a slab with about 7 Å or more of each. At 1.07 guests per nm², a learned potential proposed the guest's sites, r²SCAN relaxed 9 of them, and the lowest sound one was taken. Each denser cell starts from that site in a smaller repeat, with no new search, so it needn't be the lowest form at its coverage, and whether it would form wasn't calculated. Every cell was relaxed as a bicrystal with guests at one of its two boundaries, whose grains could part and slide, and then between perfect crystals as the clean one was. The guests are an ordered array, and not a random one. The dilute guest had no moment over 0.1 μB, so no cell has spin.", "tests": "On 15 ordered grain boundaries in 11 conductors, 25 Å of each crystal in the slab changed the resistance by at most 0.5%. Relaxing a region about 10 Å thicker around each of those boundaries changed its resistance by at most 2%. As a second code, SIESTA with TBtrans repeated 200 of our smaller ordered boundaries in PBEsol, on the same structures and by the same formula. Of those, 95 had a guest, and 183 were drawn at random. It gave no result on 2 more. Our DFT code's whole resistance differed from SIESTA's by a median 1.3%, and by at most 20%. In seven null tests, in which the guest was the host's own atom in a shaken supercell, the resistance came within 1.5% of the clean boundary's, and our margin for a real change is twice that. Without the refined run, what the guests add in the main method moved by a median 0.2% of the clean boundary's resistance, and by at most 3%, in 51 cells of 19 cases. A null test at copper's coherent twin was then 3.6% off, so without that run the margin is 7% at a boundary that reflects under a tenth.", "lab_check": "We found no usable measurement of what a known amount of an impurity adds to a boundary's resistance. On elemental metals' clean boundaries this method missed its lab check, as in earlier studies, since real polycrystals resisted up to several times as much.", "the_dilute_site": {"about": "In r²SCAN, PBEsol and RPBE, on r²SCAN's structures, scaled to each method's lattice, at a fixed length and at 0 K. A negative energy favours the boundary over the guest's lowest such site in the bulk. That form was also relaxed in a larger cell, of 324 sites, and these energies count from there. In 20 tests, twice the area moved such an energy by about 0.04 eV on average (3 to 6% of the mean size), and by 0.2 eV at most. The lab check above isn't of these energies.", "sort": "in place of Co", "distance_from_the_boundary's_plane_A": 0.02}, "by_coverage": [{"guests_per_nm2": 1.07, "guests'_spacing_along_their_rows_and_between_those_A": [8.4, 11.1], "results": {"r²SCAN": {"specific_resistance_fOhm_m2": 2.21, "conductance_per_fOhm_m2": 0.2893, "perfect_crystal's_ballistic_conductance_per_fOhm_m2": 0.802, "percent_of_channels_reflected": 63.9, "program's_estimate_of_the_k_sum's_error_in_the_conductance_percent": 0.6}, "PBEsol": {"specific_resistance_fOhm_m2": 2.12, "conductance_per_fOhm_m2": 0.2978, "perfect_crystal's_ballistic_conductance_per_fOhm_m2": 0.811, "percent_of_channels_reflected": 63.3, "program's_estimate_of_the_k_sum's_error_in_the_conductance_percent": 0.6}, "LAK": {"specific_resistance_fOhm_m2": 2.26, "conductance_per_fOhm_m2": 0.2838, "perfect_crystal's_ballistic_conductance_per_fOhm_m2": 0.794, "percent_of_channels_reflected": 64.2, "program's_estimate_of_the_k_sum's_error_in_the_conductance_percent": 0.6}}, "clean_boundary's_specific_resistance_fOhm_m2": {"r²SCAN": 1.96, "PBEsol": 1.85, "LAK": 2.05}, "added_resistance_fOhm_m2": {"r²SCAN": 0.24, "PBEsol": 0.27, "LAK": 0.22}, "added_as_percent_of_the_clean": {"r²SCAN": 12, "PBEsol": 15, "LAK": 11}, "agreement": "All 3 methods with a value have it raise the resistance, by 11% to 15%.", "in_r²SCAN": {"guest's_neighbours_within_1.25_times_its_shortest_bonds_A": {"Co": [2.27, 2.28], "Si": [2.3, 2.36, 2.83]}, "widening_over_the_clean_boundary_A": 0.11, "grains'_slide_from_the_start_A": 0.04, "largest_change_in_a_distance_under_3.5_A_from_the_start_A": 0.08, "guest's_Bader_charge_e": "left out, as the program doubted its basins"}}, {"guests_per_nm2": 2.13, "guests'_spacing_along_their_rows_and_between_those_A": [6.5, 7.2], "doubts": ["Some of these results are doubtful; see the notes after them."], "results": {"r²SCAN": {"specific_resistance_fOhm_m2": 3.03, "conductance_per_fOhm_m2": 0.2338, "perfect_crystal's_ballistic_conductance_per_fOhm_m2": 0.802, "percent_of_channels_reflected": 70.9, "program's_estimate_of_the_k_sum's_error_in_the_conductance_percent": 0.7}, "PBEsol": {"specific_resistance_fOhm_m2": 2.82, "conductance_per_fOhm_m2": 0.2465, "perfect_crystal's_ballistic_conductance_per_fOhm_m2": 0.809, "percent_of_channels_reflected": 69.5, "program's_estimate_of_the_k_sum's_error_in_the_conductance_percent": 0.6}, "LAK": {"specific_resistance_fOhm_m2": 3.21, "conductance_per_fOhm_m2": 0.2237, "perfect_crystal's_ballistic_conductance_per_fOhm_m2": 0.795, "percent_of_channels_reflected": 71.9, "program's_estimate_of_the_k_sum's_error_in_the_conductance_percent": 0.7}}, "clean_boundary's_specific_resistance_fOhm_m2": {"r²SCAN": 1.96, "PBEsol": 1.85, "LAK": 2.05}, "added_resistance_fOhm_m2": {"r²SCAN": 1.07, "PBEsol": 0.97, "LAK": 1.16}, "added_as_percent_of_the_clean": {"r²SCAN": 54, "PBEsol": 52, "LAK": 57}, "agreement": "All 3 methods with a value have it raise the resistance, by 52% to 57%.", "in_r²SCAN": {"guest's_neighbours_within_1.25_times_its_shortest_bonds_A": {"Co": [2.2, 2.65], "Si": [2.28, 2.28]}, "widening_over_the_clean_boundary_A": 0.24, "grains'_slide_from_the_start_A": 0.14, "largest_change_in_a_distance_under_3.5_A_from_the_start_A": 0.64, "guest's_Bader_charge_e": "left out, as the program doubted its basins"}, "notes_on_the_results": {"doubts": ["From its start at the searched site the grains slid by 0.1 Å, and neighbours' distances changed by up to 0.6 Å. So the boundary has changed its form, and the added resistance includes that."]}}], "the_boundary": {"about": "In r²SCAN, for the clean boundary in the periodic bicrystal. A bond joins unlike atoms within 2.88 Å. An atom is disturbed if its neighbours lie, as a root mean square, over a tenth of the shortest bond from their places in either grain.", "lattice_constants_A": [5.316, 5.316, 5.316], "energy_J_m2": 1.024, "excess_volume_A3_per_A2": 0.06, "repeat's_area_A2": 46.9, "the_boundary's_plane_is": "no mirror or glide plane", "disturbed_atoms_per_nm2": 44.8, "net_bonds_missing_per_nm2": -2.1, "shortest_distances_A": {"bicrystal": {"Co–Co": 2.54, "Co–Si": 2.19, "Si–Si": 2.24}, "bulk": {"Co–Co": 3.76, "Co–Si": 2.3, "Si–Si": 2.66}}}, "structure_at_2.13_guests_per_nm2": {"guest's_place_among_the_atoms_between_counted_from_0": 36, "repeat_in_the_plane_A": [[7.5173, 0.0, 0.0], [1.8793, 6.233, 0.0]], "lower_crystal": {"fills_the_heights_below_A": 2.799, "vectors_A": [[-3.7587, 0.0, 0.0], [1.8793, -6.233, 0.0], [1.8793, -2.8332, 1.6027]], "atoms_A": [["Co", 5.635, 0.626, 0.395], ["Si", 5.635, 1.76, 2.399], ["Si", 5.635, 4.026, 6.405]]}, "atoms_between_A": [["Si", 7.515, 3.456, 3.199], ["Si", 3.755, 3.456, 3.2], ["Co", 3.755, 1.186, 3.596], ["Co", 7.514, 1.186, 3.598], ["Si", 1.876, 5.158, 4.003], ["Si", 5.636, 5.155, 4.009], ["Si", 1.878, 0.622, 4.798], ["Si", 5.632, 0.621, 4.792], ["Co", 7.523, 4.587, 5.217], ["Co", 3.749, 4.588, 5.211], ["Si", 3.753, 2.319, 5.599], ["Si", 7.517, 2.324, 5.585], ["Si", 5.632, 4.024, 6.41], ["Si", 1.88, 4.026, 6.434], ["Co", 5.639, 1.746, 6.795], ["Co", 1.871, 1.747, 6.81], ["Si", 3.746, 5.703, 7.209], ["Si", 7.52, 5.707, 7.211], ["Si", 7.506, 1.203, 7.959], ["Si", 3.756, 1.194, 7.985], ["Co", 5.635, 5.156, 8.439], ["Co", 1.86, 5.138, 8.517], ["Si", 5.649, 2.877, 8.761], ["Si", 1.875, 2.875, 8.793], ["Si", 7.454, 4.543, 9.64], ["Si", 3.822, 4.557, 9.659], ["Co", 3.774, 2.336, 10.025], ["Co", 7.505, 2.275, 10.113], ["Si", 0.27, 0.11, 10.244], ["Si", 3.738, -0.001, 10.414], ["Si", 5.591, 1.546, 10.993], ["Si", 1.954, 1.689, 11.049], ["Co", 4.263, 5.656, 12.162], ["Si", 4.167, 3.321, 12.165], ["Si", 7.018, 3.29, 12.166], ["Co", 7.009, 5.641, 12.167], ["Cl", 1.65, 5.218, 12.165], ["Si", 1.952, 1.688, 13.282], ["Si", 5.59, 1.545, 13.339], ["Si", 3.735, -0.001, 13.916], ["Si", 0.266, 0.11, 14.089], ["Co", 7.504, 2.275, 14.218], ["Co", 3.772, 2.336, 14.306], ["Si", 3.819, 4.556, 14.674], ["Si", 7.452, 4.543, 14.69], ["Si", 1.873, 2.874, 15.538], ["Si", 5.647, 2.876, 15.57], ["Co", 1.858, 5.137, 15.815], ["Co", 5.633, 5.156, 15.891], ["Si", 3.753, 1.194, 16.346], ["Si", 7.504, 1.203, 16.372], ["Si", 7.518, 5.707, 17.12], ["Si", 3.744, 5.702, 17.122], ["Co", 1.868, 1.747, 17.522], ["Co", 5.636, 1.745, 17.536], ["Si", 1.877, 4.025, 17.897], ["Si", 5.629, 4.024, 17.921], ["Si", 3.75, 2.317, 18.733], ["Si", 7.514, 2.323, 18.746], ["Co", 7.52, 4.586, 19.114], ["Co", 3.746, 4.587, 19.121], ["Si", 1.875, 0.621, 19.533], ["Si", 5.629, 0.62, 19.539], ["Si", 1.873, 5.156, 20.328], ["Si", 5.633, 5.153, 20.323], ["Co", 3.752, 1.185, 20.735], ["Co", 7.511, 1.185, 20.733], ["Si", 7.511, 3.455, 21.132], ["Si", 3.752, 3.454, 21.131]], "upper_crystal": {"fills_the_heights_above_A": 21.532, "vectors_A": [[3.7587, 0.0, 0.0], [-1.8793, 6.233, 0.0], [-1.8793, 2.8332, 1.6027]], "atoms_A": [["Co", 3.752, 5.724, 12.717], ["Si", 3.752, 4.591, 14.72], ["Si", 3.752, 2.325, 18.727]]}}, "run_times": ["r²SCAN relaxation between two leads, in our DFT code, 3 runs (121 to 242 atoms): 16 to 28 s each on one H200.", "r²SCAN relaxation of a bicrystal and its third vector, in our DFT code, 4 runs (90 to 180 atoms): 11 to 18 s each on one H200.", "r²SCAN transmission in our DFT code, 3 runs (181 to 362 atoms): 377 to 3,033 s each on one H200.", "PBEsol transmission in our DFT code, 3 runs (181 to 362 atoms): 296 to 1,115 s each on one H200.", "LAK transmission in our DFT code, 3 runs (181 to 362 atoms): 456 to 4,770 s each on one H200."]}